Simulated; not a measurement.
{"formula": "SrInNbO5", "space_group": "C2/c", "property": "spin–orbit splittings at the band edges", "method": {"name": "r²SCAN with spin–orbit coupling", "program": "dft", "known_error": "In our tests on 11 semiconductors with no atom heavier than tellurium, r²SCAN's split-off energies were typically 5% under the measured ones (in Carrier and Wei, arXiv:cond-mat/0403409), while its gaps are usually too narrow, and its spin splittings have had only one test against measurement (Sakano et al., arXiv:1205.3005)."}, "notes": ["The bands, and so the gap, were made self-consistent with spin–orbit coupling, with no atom moved.", "The crystal has an inversion, which with time reversal keeps every level twofold, so no band's spins are split.", "Coordinates of k are in the reciprocal axes of the conventional cell.", "The remaining notes are on the crystal's structure and ground state.", "In a wide-gap oxide of Ti, V, Nb, Ta, Mo or W, the gap in r²SCAN is typically 0 to 15% below the measured edge of absorption, by our tests."], "values": {"r²SCAN_gap_without_the_coupling_eV": 3.15, "r²SCAN_gap_with_the_coupling_eV": 3.15, "valence_top_at": "near k = (0.28, 0, −0.17)", "conduction_bottom_at": "Γ", "valence_spin_splitting_meV": 0, "valence_spin_splitting_coefficient_α_eV_Å": 0, "conduction_spin_splitting_meV": 0, "conduction_spin_splitting_coefficient_α_eV_Å": 0}, "structure": {"cell": {"a": 7.104, "b": 9.598, "c": 7.69, "beta": 114.21}, "sites": [["Sr", "4e", 0, 0.3229, 0.25], ["In", "4e", 0, 0.6892, 0.25], ["Nb", "4a", 0, 0, 0], ["O", "4e", 0, 0.0514, 0.25], ["O", "8f", 0.0964, 0.1967, 0.5803], ["O", "8f", 0.2074, 0.4512, 0.9196]], "relaxed_in": "r²SCAN", "starting_structure": "a guess, made by putting other elements into a known structure and scaling its cell"}, "ground_state": {"method": "r²SCAN", "program": "dft", "energy_above_hull_meV_per_atom": 120, "magnetic_order": "none"}, "notes_on_the_results": {"notes": ["Without the coupling, neither edge is a threefold level that lies clear of the other bands, so no split-off energy is given."]}, "run_times": {"this_property": ["r²SCAN+SOC single point with band energies (16 atoms, 45 k-points, with a search for the band edges over many further k-points): 18 s on 16 vCPUs (AMD EPYC)."]}}